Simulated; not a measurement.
{"formula": "SrLaAu2Ge2", "space_group": "Imm2", "property": "electric field gradients and quadrupole couplings", "method": {"name": "r²SCAN", "program": "dft", "known_error": "These runs use's own PAW data, which differ from the ground state's."}, "notes": ["The gradients are for atoms at rest. Vzz is the tensor's principal value of largest size. A coupling is the size of eQVzz/h, for the isotope's tabulated quadrupole moment Q (Stone, IAEA, INDC(NDS)-0833, 2021).", "Spin–orbit coupling is left out, which can move the gradients at and beside Au. In our tests it moved some heavy elements' by next to nothing, and Bi's in Bi₂Se₃ by over half."], "caution": "Some of these results are doubtful; see the notes after them.", "structure": {"cell": {"a": 4.438, "b": 8.638, "c": 7.699}, "sites": [["Sr", "2a", 0, 0, 0], ["La", "2b", 0, 0.5, -0.0086], ["Au", "4d", 0, 0.2516, 0.3282], ["Ge", "4d", 0, 0.2386, 0.6618]], "relaxed_in": "r²SCAN", "starting_structure": "a calculated one, made by putting other elements into a structure from the Materials Project or the Crystallography Open Database and relaxing it with the learned potential PET-OMat"}, "values": {"sites": {"Sr": {"Vzz_1e21_V_per_m2": -1.96, "asymmetry": 0.38, "isotope": "87Sr", "quadrupole_coupling_size_MHz": 14.4, "highest_NQR_line_MHz": 2.38}, "La": {"Vzz_1e21_V_per_m2": -4.53, "asymmetry": 0.13, "isotope": "139La", "quadrupole_coupling_size_MHz": 22.6, "highest_NQR_line_MHz": 4.82}, "Au": {"Vzz_1e21_V_per_m2": 41.9, "asymmetry": 0.02, "Vzz_axis": "at 88° to its shortest bond (to Ge)", "isotope": "197Au", "quadrupole_coupling_size_MHz": 554, "highest_NQR_line_MHz": 277}, "Ge": {"Vzz_1e21_V_per_m2": -3.69, "asymmetry": 0.39, "isotope": "73Ge", "quadrupole_coupling_size_MHz": 17.5, "highest_NQR_line_MHz": 2.88}}}, "ground_state": {"method": "r²SCAN", "program": "dft", "energy_above_hull_meV_per_atom": 19, "magnetic_order": "none"}, "notes_on_the_results": {"notes": ["Among the atoms of Au, Vzz lies along 2 different directions.", "By Löwdin's projections in the DFT code, Au's d orbitals hold 9.58 electrons, and dxy + dx²−y² − (dxz + dyz)/2 − dz² is −0.06, with z along the axis of Vzz. These counts move charge from anions to cations, so they compare only between sites with like neighbours, and to about 0.03 electron. A positive imbalance makes Vzz more positive, but uneven p orbitals, which aren't counted, often outweigh it.", "The gradient at Au is less sure than the known error says. Those of linear gold(I) were 11 to 38% too small, and those of square-planar gold(III) up to 1.9 mm/s off, most of all where the measured one is near zero.", "At Sr, La and Ge, a coarser mesh of k-points may change the gradient by up to a quarter, or by 0.04 × 10²¹ V/m² where it is small.", "The remaining notes are on the crystal's structure and ground state.", "The crystal's relaxation moved far from the starting structure."]}, "run_times": {"this_property": ["r²SCAN single point with electric field gradients (6 atoms, 2,880 k-points): 3.6 min on 4 vCPUs (Intel Xeon).", "r²SCAN single point with electric field gradients on a coarser k-mesh as a check (6 atoms, 1,372 k-points): 51 s on 4 vCPUs (Intel Xeon).", "r²SCAN single point (6 atoms, 576 k-points): 42 s on 4 vCPUs (AMD EPYC).", "Together these used 21 vCPU-minutes."]}}